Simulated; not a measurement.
{"formula": "NaVO3", "space_group": "C2/c", "property": "relaxed structure and ground state", "method": {"name": "vdW-DF3-opt2", "program": "VASP 6.6.1", "in_general": "The crystal is relaxed with density functional theory in VASP, a plane-wave PAW code, using vdW-DF3-opt2, a nonlocal van der Waals functional, with spin. DFT starts from a learned potential's guess (PET-MAD or PET-OMat) where that lies near the starting structure, and from the starting structure too where the guess goes far. A few collinear magnetic orders are tried wherever a moment survives, and the relaxation keeps the starting symmetry unless such an order lowers it. All this is at 0 K, for perfectly ordered crystals, without zero-point energy, spin–orbit coupling or a Hubbard U. VASP gives the energies, forces and stresses, and our own optimiser moves the atoms and the cell, with the stress corrected for the finite cutoff.", "caveats": ["It was published in Cc, but has C2/c within 0.1 Å."]}, "values": {"volume_Å3_per_atom": 13.93, "density_g_per_cm3": 2.91, "formation_energy_eV_per_atom": -2.458, "band_gap_eV": 3.16, "least_direct_gap_eV": 3.19, "magnetic_order": "none"}, "structure": {"cell": {"a": 10.638, "b": 9.424, "c": 5.899, "beta": 109.61}, "sites": [["Na", "4e", 0, 0.087, 0.25], ["Na", "4e", 0, 0.7146, 0.25], ["V", "8f", 0.2074, 0.4099, 0.2329], ["O", "8f", 0.1274, 0.101, 0.6659], ["O", "8f", 0.1427, 0.2501, 0.1731], ["O", "8f", 0.1471, 0.4961, 0.4505]], "relaxed_in": "vdW-DF3-opt2", "starting_structure": "a measured one from the Crystallography Open Database", "before_relaxation": {"space_group": "Cc", "cell": {"a": 10.494, "b": 9.434, "c": 5.863, "beta": 108.8}, "sites": [["Na", "4a", 0, 0.088, 0], ["Na", "4a", 0, 0.295, 0.5], ["V", "4a", 0.2076, 0.4102, 0.9887], ["V", "4a", 0.2925, 0.0897, 0.5109], ["O", "4a", 0.127, 0.099, 0.414], ["O", "4a", 0.143, 0.252, 0.933], ["O", "4a", 0.147, 0.494, 0.213], ["O", "4a", 0.352, 0.008, 0.292], ["O", "4a", 0.356, 0.247, 0.574], ["O", "4a", 0.373, 0.399, 0.085]]}}, "measured": ["Measured at an unlisted temperature, in space group Cc: a = 10.494 Å, b = 9.434 Å, c = 5.863 Å and β = 108.80° (Ferroelectrics 9, 49, 1975; COD 1536810). The relaxed volume is 1.4% larger. The relaxed crystal is more symmetric than the measured one: its cell's shape differs by strains of up to 1.1%, and its atoms are displaced by up to 0.09 Å."], "notes_on_the_results": {"notes": ["Relaxed NaVO₃: space group C2/c, 20 atoms in the primitive cell, 13.93 Å³ per atom, 2.91 g/cm³", "The crystal began in space group Cc with 20 atoms in the primitive cell, and ended within 0.03 Å of this higher symmetry.", "Neighbours: Na1 has 6 O (2 at 2.31 and 4 at 2.38 Å) [NaO₆ octahedron, angles 84 to 97°]. Na2 has 6 O (2 at 2.36, 2 at 2.47 and 2 at 2.62 Å). V has 4 O at 1.64 to 1.81 Å [VO₄ tetrahedron, uneven bonds, angles 105 to 112°]. O1 has 1 V at 1.66 Å and 3 Na (1 at 2.36 and 2 at 2.38 Å). O2 has 1 V at 1.64 Å and 2 Na at 2.31 and 2.47 Å. O3 has 2 V at 1.80 and 1.81 Å (141° apart) and 1 Na at 2.62 Å. The shortest Na–V distance is 3.18 Å, Na–Na 3.37 Å and V–V 3.40 Å.", "DFT ends in this structure both from the starting structure and from a learned potential's guess.", "Formation energy: −2.458 eV per atom, from bcc Na (space group Im-3m), bcc V (space group Im-3m) and O₂ molecules.", "Magnetism: no moments survive from a start with parallel spins.", "Band gap (vdW-DF3-opt2): 3.16 eV, indirect, from Γ to a point near k = (0.65, 0, −0.19). The least direct gap is 3.19 eV, at a point near k = (0.17, 0, −0.22). Here k is in the reciprocal axes of the conventional cell."]}, "run_times": {"this_calculation": ["VASP, vdW-DF3-opt2 single point, 2 runs (20 atoms, 18 k-points, spin-polarised, light settings): 62 s to 1.7 min each on 32 vCPUs (AMD EPYC).", "The learned potential PET-OMat, finite-difference Hessian to precondition DFT's relaxation, 3 runs (20 atoms): 11 to 12 s each on 4 vCPUs (AMD EPYC), summing to 34 s.", "VASP, vdW-DF3-opt2 relaxation, 3 runs (20 atoms): from 4.5 min (18 k-points, 8 steps) to 4.8 min (12 k-points, 7 steps) on 32 vCPUs, summing to 14 min.", "VASP, vdW-DF3-opt2 single point with band energies (20 atoms, 36 k-points, bands at 124 k-points): 5.9 min on 32 vCPUs (Intel Xeon).", "Together these used 12 vCPU-hours."]}}